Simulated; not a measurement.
{"material": "amorphous Sr₄₉Si₃₅La₁₀Y₆ oxynitride with 28% N", "family": "silicate, aluminate and oxynitride glasses", "design": {"Al": 0, "Mg": 0, "Sr": 49, "La": 10, "Y": 6, "Sc": 0, "Ta": 0, "Ti": 0, "nitrogen": 28}, "nominal_atomic_percent": {"Sr": 21.73, "Si": 15.53, "La": 4.44, "Y": 2.66, "O": 40.06, "N": 15.58}, "method": "A learned potential (a NEP fitted to r²SCAN) cooled 16 melts of about 400 atoms from 3646 K at 7 K/ps in LAMMPS. Anions were kept from pairing in the melts, and any percentage of N in the name is of the anions. The densities and neighbours are the potential's, at 300 K, over the 16 that stayed amorphous. The mean coordination counts the anions around a cation, which lie within 3.2 Å of La, 2.1 Å of Si, 3.3 Å of Sr and 3 Å of Y, or 0.1 Å more for nitrogen. The neighbours are counted in the same way. The rest are means over small cells, which the potential quenched faster. r²SCAN in the DFT code relaxed the atoms without spin, in a cell whose volume the potential had set, and HSE06 was run on the result. A gap lies between a cell's highest filled and lowest empty levels at Γ, so tail and defect states count. The formation energy is from the elements' crystals and O₂ and N₂ molecules, with no correction. The quench is many orders of magnitude faster than any real melt's, and the glass has no hydrogen or pores, so a deposited film may be denser or lighter. This composition may crystallise, unmix or lose nitrogen when it is really melted.", "check_against_measurements": {"summary": "This method's density was compared with 56 measurements on bulk silicate, aluminate and oxynitride glasses, of which 23 were new after the potential's last refit. It was 4% low on average and 11% low at worst, in the only glass with Ta, and a change between two glasses was off by 3.7% (root mean square). Only one glass had Ti, and every one with nitrogen also had Mg, Sr, Sc, Y or La. The number density is the same quantity over the known mean mass, so it has the same errors. No deposited film was compared, and nor was any gap, formation energy or coordination number.", "properties": {"density": {"bar": "met", "least_change_taken_as_resolved": "8%"}, "number density": {"bar": "met", "least_change_taken_as_resolved": "8%"}}}, "density_g_per_cm3": {"mean": 4.253, "standard_error": 0.007}, "atoms_per_nm3": {"mean": 63.203, "standard_error": 0.098}, "mean_coordination": {"mean": 5.627, "standard_error": 0.011}, "formation_energy_ev_per_atom": {"mean": -2.639, "standard_error": 0.013}, "r2scan_gap_ev": {"mean": 2.524, "standard_error": 0.063}, "hse06_gap_ev": {"mean": 3.312, "standard_error": 0.074}, "each_glass_density_g_per_cm3": [4.253, 4.184, 4.242, 4.282, 4.253, 4.287, 4.23, 4.279, 4.265, 4.236, 4.235, 4.239, 4.287, 4.266, 4.26, 4.253], "neighbours": {"La": {"O": {"number": 4.599, "distance_angstrom": 2.555}, "N": {"number": 2.042, "distance_angstrom": 2.646}}, "Si": {"O": {"number": 2.293, "distance_angstrom": 1.664}, "N": {"number": 1.707, "distance_angstrom": 1.727}}, "Sr": {"O": {"number": 4.921, "distance_angstrom": 2.646}, "N": {"number": 1.629, "distance_angstrom": 2.798}}, "Y": {"O": {"number": 3.994, "distance_angstrom": 2.331}, "N": {"number": 1.888, "distance_angstrom": 2.435}}}, "small_cells": {"asked": 6, "relaxed": 6, "with_hse06": 6, "whose_relaxation_ended_early": 0, "with_crystalline_order": 0}, "run_times": ["a learned potential's quench at 7 K/ps in LAMMPS, 4 melts to a run, 4 runs (399 to 401 atoms): 1,867 to 3,711 s each on 4 vCPUs (AMD EPYC).", "a learned potential's quench of 6 small cells in LAMMPS (79 atoms): 177 s on 4 vCPUs (AMD EPYC).", "r²SCAN relaxation, 6 runs (79 to 81 atoms): 59 to 203 s each on 16 vCPUs (Intel Xeon).", "r²SCAN single point, 6 runs (79 to 81 atoms): 9 to 22 s each on 16 vCPUs (Intel Xeon).", "HSE06 single point, 6 runs (79 to 81 atoms): 23 to 62 s each on 16 vCPUs (Intel Xeon)."]}